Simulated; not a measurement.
{"formula": "Cs2RaI4", "space_group": "C2/m", "property": "band gap", "method": {"name": "HSE06, without phonons or spin–orbit coupling, but for the values that name the coupling", "program": "dft"}, "notes": ["The change that spin–orbit coupling makes to the gap is from HSE06 made self-consistent with it.", "Coordinates of k are in the reciprocal axes of the conventional cell.", "The remaining notes are on the crystal's structure and ground state.", "Nearly all the compounds of Ra from which the hull is built are copies of like elements' compounds, so a missing competing phase is likelier than usual."], "structure": {"cell": {"a": 14.34, "b": 5.296, "c": 10.46, "beta": 114.59}, "sites": [["Cs", "4i", 0.3502, 0, 0.3349], ["Ra", "2a", 0, 0, 0], ["I", "4i", 0.0742, 0, 0.3631], ["I", "4i", 0.3241, 0, 0.924]], "relaxed_in": "r²SCAN+rVV10", "starting_structure": "a guess, made by putting other elements into another crystal's structure, with its cell estimated from like compounds, by learned potentials and a fit to DFT's volumes"}, "values": {"band_gap_eV": 4.36, "gap_type": "indirect", "valence_top_at": "Γ", "conduction_bottom_at": "zone-boundary point k = (1, 0, 0)", "least_direct_gap_eV": 4.52, "least_direct_gap_at": "Γ", "band_gap_with_spin_orbit_eV": 4.13, "least_direct_gap_with_spin_orbit_eV": 4.28}, "ground_state": {"method": "r²SCAN+rVV10", "program": "dft", "energy_above_hull_meV_per_atom": 57, "band_gap_eV": 3.79, "band_gap_with_spin_orbit_eV": 3.59, "magnetic_order": "none"}, "notes_on_the_results": {"on_the_method": {"known_error": "In our tests on ten ionic halides to which it gave 4 to 6 eV, HSE06 was 1.1 to 2.6 eV narrower than the measured band gap."}}, "run_times": {"this_property": ["HSE06 single point with band energies, 2 runs (7 atoms): 10 s (15 k-points, bands at 1 k-point) and 34 s (24 k-points, bands at 5 k-points) on 16 vCPUs (Intel Xeon).", "HSE06+SOC single point with band energies (7 atoms, 15 k-points, bands at 1 k-point): 5.2 min on 32 vCPUs (Intel Xeon).", "Together these used 3.0 vCPU-hours."]}}